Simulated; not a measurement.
{"material": "amorphous SiO₂/largely crystalline HfO₂ with an oxide layer of 75% Sc and 25% Mg", "family": "dipole layers between amorphous silica and largely crystalline hafnia", "design": {"dopant": "Mg", "codopant": "Sc", "share": 75}, "added_cations_1e14_per_cm2": {"Mg": 1.81, "Sc": 5.44}, "method": "Learned potentials made this structure. NEP89 quenched the two films, and PET-MAD relaxed them, and then, with every mass set to 25 u, melted the middle of the stack at 5000 K, held it at 3200 K for 4.5 ps, cooled it to 1400 K in 9 ps and then to 100 K, and relaxed it. r²SCAN at 500 eV (PAW, Γ point, dipole correction) then relaxed it for up to 12 steps, towards 0.12 eV/Å. Atoms tagged 0 stayed where the potentials put them, and those tagged 2 moved as one body. The undoped stacks' and crystalline oxides' values were calculated beforehand in the DFT code, with the same PAW files. A threshold shift is the vacuum step of a blank, which is the same stack with a layer of HfO₂, less this stack's.", "check_against_measurements": "This method missed its check: for six elements, differences between mean shifts were 0.32 V off, where 0.25 was allowed and predicting no change gives 0.44. That supports a large change's direction, and not its size. The other quantities are unchecked. Measured with Sc alone, in other stacks: −0.05 V for a whole film of its oxide, with fixed charge taken out (Adachi et al., ECS Transactions 11(4), 157, 2007).", "limits": "There is no silicon channel, gate metal or fixed charge, and the layer was put at the interface by hand. The potentials have no explicit long-range electrostatics. PET-MAD's energies favour large dipoles more than r²SCAN's do, so it probably exaggerates differences between layers. The slab's free faces can set its gap. The melt's height is fixed by an assumed volume for each oxide, which the added thickness mostly repeats.", "note": "This is one small glass. Its step scatters from glass to glass by 0.6 to 1.2 V, depending on the layer, so only the mean of many is a prediction. A state's shares are as the DFT code divides it among the atoms, and another division would give other shares.", "zero_of_the_shifts": "The blank only adds HfO₂ to HfO₂, which should shift nothing, yet its vacuum step lies 0.26 ± 0.05 V from that of the stack with no layer, for an unknown cause. So the zero of these shifts is unsure by about that much, and those from the blank were mostly more negative than the measured ones. This layer's mean shift is negative from the blank and positive from the stack with no layer, so the calculation doesn't show which way it moves a threshold.", "threshold_shift_of_all_cells_V": {"mean": -0.183, "standard_error": 0.07, "cells": 128, "mean_from_the_stack_with_no_layer": 0.082}, "r2SCAN": {"vacuum_step_hafnia_less_silica_eV": -1.356, "slab_gap_eV": 4.235, "highest_filled_state_shares": {"Si": 0.0, "O": 0.93, "Hf": 0.03, "Sc": 0.03, "Mg": 0.01}, "lowest_empty_state_shares": {"Si": 0.0, "O": 0.39, "Hf": 0.6, "Sc": 0.0, "Mg": 0.0}, "threshold_shift_V": -0.26, "largest_force_left_eV_per_angstrom": 0.117, "dopants": {"Mg": {"effective_coordination_number": 4.7, "oxygen_bond_angstrom": 2.069, "share_of_its_oxygens_on_Si": 0.56, "share_of_its_oxygens_on_Hf": 0.33}, "Sc": {"effective_coordination_number": 4.93, "oxygen_bond_angstrom": 2.08, "share_of_its_oxygens_on_Si": 0.39, "share_of_its_oxygens_on_Hf": 0.61}}, "Si_O_Si_bridges": 44, "oxygens_on_one_Si": 9, "O_O_bonds": 0}, "structure_from_the_learned_potentials": {"cell_angstrom": [10.5, 10.5, 28.0], "elements": "Si O Si O O O O O O Si O O O O Si Si O Si O Si O O O O Si O Si Si O O Si O O Si Si Si O O O Si O Si O O O Si Si Si Si O O O O O O O O O O O Si Si O O Si O O Si O O O O Hf O O O O O O O O O O O Hf Hf Hf O Hf O O O O O Hf Hf O O Hf O Hf O O O Hf O O O O Hf Hf O O Hf O O O O Hf Hf O O Hf Hf O O Hf O O Hf O O O Hf Hf O O O Hf O Hf O Hf O O O Sc O Sc Sc O O O O Mg Mg O Sc Sc Sc O O O", "tags": "1110101011001010111000011000011000001001101011011110011011100010000111001111212221121112122211122121222212112221222121112112111221111221122122221111111111111111111", "positions_angstrom": [[5.641, 9.69, 11.206], [10.465, 0.885, 10.213], [2.774, 8.565, 11.56], [9.895, 1.526, 5.979], [8.341, 1.502, 11.643], [2.95, 8.216, 5.257], [9.642, 3.89, 17.396], [3.954, 6.67, 8.682], [10.382, 0.944, 13.095], [9.728, 0.626, 11.684], [7.539, 0.433, 5.211], [5.524, 9.154, 5.182], [1.301, 7.459, 11.396], [8.316, 4.594, 7.623], [8.221, 8.492, 12.457], [4.426, 3.384, 8.505], [3.613, 2.15, 12.584], [7.261, 4.158, 8.82], [1.923, 2.419, 10.318], [0.412, 2.685, 6.522], [1.203, 8.597, 7.168], [1.874, 0.763, 8.147], [1.94, 2.366, 6.106], [7.541, 5.174, 10.047], [8.464, 5.606, 11.298], [10.326, 4.081, 5.957], [7.068, 9.426, 5.652], [8.041, 10.284, 8.252], [0.317, 2.795, 8.151], [5.479, 8.75, 9.861], [3.166, 2.931, 11.196], [9.375, 7.399, 7.203], [2.1, 6.208, 6.751], [9.219, 7.242, 5.585], [4.06, 9.236, 5.912], [2.875, 1.327, 6.957], [2.87, 4.382, 11.927], [3.12, 4.274, 8.177], [8.546, 5.795, 5.26], [7.614, 4.081, 13.892], [6.793, 9.236, 12.256], [1.636, 7.568, 5.979], [8.035, 7.113, 11.637], [5.764, 4.244, 8.152], [7.26, 2.717, 9.609], [7.245, 1.372, 10.481], [8.265, 1.59, 6.088], [4.176, 8.281, 8.967], [0.491, 6.771, 10.209], [4.389, 3.08, 10.113], [7.714, 10.436, 9.78], [0.289, 7.352, 5.052], [3.415, 0.221, 5.913], [10.031, 5.652, 10.862], [2.924, 8.762, 9.904], [9.588, 9.929, 7.916], [8.481, 4.635, 12.601], [5.805, 0.82, 10.963], [9.398, 9.487, 11.841], [7.849, 1.303, 7.666], [10.303, 8.498, 7.966], [2.657, 5.803, 8.226], [1.435, 5.923, 9.241], [7.112, 9.356, 7.284], [8.732, 4.411, 6.079], [4.313, 8.902, 7.463], [8.168, 8.371, 5.051], [0.985, 1.692, 9.213], [4.219, 9.643, 11.969], [10.271, 7.994, 9.474], [4.19, 2.051, 7.602], [7.878, 3.098, 5.586], [4.172, 3.958, 13.656], [8.059, 5.037, 15.154], [0.718, 6.29, 19.073], [9.738, 9.14, 18.052], [0.772, 4.347, 22.948], [6.348, 3.191, 16.971], [4.273, 4.347, 22.948], [0.773, 9.596, 22.949], [9.525, 1.938, 20.939], [2.886, 5.947, 17.275], [4.257, 6.064, 19.397], [7.773, 9.595, 22.948], [7.995, 10.226, 17.527], [4.327, 4.311, 17.044], [5.907, 7.129, 18.774], [4.274, 9.596, 22.948], [2.725, 7.307, 18.776], [6.024, 9.913, 21.129], [6.022, 1.94, 20.939], [9.524, 9.912, 21.128], [7.836, 0.795, 19.269], [7.738, 5.985, 19.247], [0.994, 4.732, 17.614], [2.523, 8.445, 22.519], [4.27, 7.155, 22.886], [0.899, 7.289, 14.072], [9.524, 3.196, 22.521], [2.425, 3.406, 17.193], [4.274, 5.78, 21.418], [7.776, 4.346, 22.949], [7.776, 7.154, 22.889], [4.275, 1.906, 22.896], [9.267, 7.372, 18.767], [2.523, 4.665, 21.13], [4.402, 8.388, 18.175], [7.38, 8.469, 18.429], [9.524, 4.66, 21.126], [6.024, 3.195, 22.522], [9.524, 8.445, 22.52], [6.008, 0.551, 17.389], [0.774, 7.154, 22.893], [4.275, 0.534, 21.423], [2.518, 7.191, 20.935], [1.752, 8.394, 17.393], [0.774, 1.905, 22.894], [4.396, 3.292, 18.744], [7.755, 4.7, 17.407], [0.792, 10.212, 17.225], [2.525, 1.943, 20.94], [7.76, 3.318, 18.998], [9.6, 2.351, 18.867], [2.524, 3.197, 22.523], [0.849, 0.757, 19.218], [3.248, 8.956, 15.175], [2.582, 2.016, 18.804], [6.025, 4.663, 21.13], [6.024, 7.189, 20.937], [6.032, 2.029, 18.828], [0.641, 5.711, 15.936], [4.797, 0.494, 14.99], [4.411, 3.162, 15.4], [7.775, 0.53, 21.421], [0.773, 5.782, 21.419], [9.599, 1.137, 17.24], [5.893, 5.77, 17.269], [7.774, 1.904, 22.891], [0.775, 0.533, 21.422], [0.872, 3.324, 19.19], [7.776, 5.78, 21.419], [9.527, 7.188, 20.937], [6.024, 8.446, 22.519], [2.525, 9.917, 21.131], [7.777, 0.163, 15.601], [4.267, 0.863, 19.366], [6.324, 1.597, 15.523], [3.532, 7.292, 12.25], [2.256, 7.158, 15.564], [4.146, 9.983, 16.69], [3.218, 5.548, 14.436], [8.796, 8.137, 13.926], [1.926, 9.594, 12.525], [6.068, 4.287, 13.407], [0.302, 9.213, 13.591], [9.375, 1.063, 14.829], [7.856, 2.553, 14.386], [2.113, 6.128, 12.766], [9.542, 6.542, 15.086], [3.439, 10.434, 13.667], [8.906, 6.538, 17.034], [0.283, 10.134, 15.365], [2.61, 0.662, 17.216]]}, "structure_after_r2SCAN": {"cell_angstrom": [10.5, 10.5, 28.0], "elements": "Si O Si O O O O O O Si O O O O Si Si O Si O Si O O O O Si O Si Si O O Si O O Si Si Si O O O Si O Si O O O Si Si Si Si O O O O O O O O O O O Si Si O O Si O O Si O O O O Hf O O O O O O O O O O O Hf Hf Hf O Hf O O O O O Hf Hf O O Hf O Hf O O O Hf O O O O Hf Hf O O Hf O O O O Hf Hf O O Hf Hf O O Hf O O Hf O O O Hf Hf O O O Hf O Hf O Hf O O O Sc O Sc Sc O O O O Mg Mg O Sc Sc Sc O O O", "tags": "1110101011001010111000011000011000001001101011011110011011100010000111001111212221121112122211122121222212112221222121112112111221111221122122221111111111111111111", "positions_angstrom": [[5.64, 9.715, 11.178], [10.447, 0.918, 10.174], [2.777, 8.621, 11.52], [9.895, 1.526, 5.979], [8.328, 1.555, 11.619], [2.95, 8.216, 5.257], [9.666, 4.054, 17.276], [3.954, 6.67, 8.682], [10.424, 1.079, 13.026], [9.733, 0.713, 11.649], [7.539, 0.433, 5.211], [5.524, 9.154, 5.182], [1.311, 7.497, 11.369], [8.316, 4.594, 7.623], [8.236, 8.56, 12.397], [4.426, 3.384, 8.505], [3.591, 2.195, 12.563], [7.258, 4.178, 8.813], [1.921, 2.432, 10.302], [0.412, 2.685, 6.522], [1.203, 8.597, 7.168], [1.874, 0.763, 8.147], [1.94, 2.366, 6.106], [7.52, 5.209, 10.032], [8.474, 5.684, 11.239], [10.326, 4.081, 5.957], [7.068, 9.426, 5.652], [8.041, 10.284, 8.252], [0.317, 2.795, 8.151], [5.482, 8.752, 9.851], [3.151, 2.97, 11.173], [9.375, 7.399, 7.203], [2.1, 6.208, 6.751], [9.219, 7.242, 5.585], [4.06, 9.236, 5.912], [2.875, 1.327, 6.957], [2.853, 4.428, 11.885], [3.12, 4.274, 8.177], [8.546, 5.795, 5.26], [7.635, 4.197, 13.842], [6.792, 9.274, 12.231], [1.636, 7.568, 5.979], [8.083, 7.212, 11.521], [5.764, 4.244, 8.152], [7.268, 2.738, 9.59], [7.24, 1.394, 10.457], [8.265, 1.59, 6.088], [4.178, 8.281, 8.959], [0.504, 6.791, 10.195], [4.392, 3.101, 10.113], [7.712, 10.449, 9.778], [0.289, 7.352, 5.052], [3.415, 0.221, 5.913], [10.038, 5.666, 10.816], [2.922, 8.793, 9.867], [9.588, 9.929, 7.916], [8.505, 4.765, 12.575], [5.795, 0.843, 10.926], [9.404, 9.581, 11.818], [7.849, 1.303, 7.666], [10.303, 8.498, 7.966], [2.657, 5.803, 8.226], [1.441, 5.936, 9.236], [7.112, 9.356, 7.284], [8.732, 4.411, 6.079], [4.313, 8.902, 7.463], [8.168, 8.371, 5.051], [0.987, 1.701, 9.197], [4.218, 9.68, 11.932], [10.279, 8.011, 9.473], [4.19, 2.051, 7.602], [7.878, 3.098, 5.586], [4.189, 4.039, 13.593], [8.067, 5.164, 15.093], [0.755, 6.469, 18.954], [9.771, 9.347, 17.984], [0.807, 4.572, 22.806], [6.38, 3.373, 16.841], [4.308, 4.572, 22.806], [0.808, 9.821, 22.806], [9.56, 2.162, 20.796], [2.911, 6.125, 17.165], [4.291, 6.269, 19.259], [7.808, 9.82, 22.805], [8.025, 10.395, 17.394], [4.355, 4.491, 16.901], [5.935, 7.318, 18.626], [4.309, 9.82, 22.806], [2.756, 7.49, 18.647], [6.059, 10.138, 20.986], [6.057, 2.164, 20.796], [9.559, 10.137, 20.985], [7.871, 0.99, 19.122], [7.77, 6.194, 19.108], [1.015, 4.906, 17.498], [2.558, 8.67, 22.377], [4.305, 7.38, 22.744], [0.937, 7.418, 13.992], [9.559, 3.421, 22.378], [2.455, 3.592, 17.062], [4.309, 6.005, 21.276], [7.81, 4.571, 22.806], [7.811, 7.379, 22.746], [4.31, 2.13, 22.753], [9.309, 7.562, 18.633], [2.558, 4.889, 20.988], [4.423, 8.566, 18.016], [7.412, 8.633, 18.226], [9.559, 4.885, 20.984], [6.059, 3.42, 22.379], [9.559, 8.669, 22.377], [6.036, 0.741, 17.253], [0.808, 7.379, 22.75], [4.31, 0.758, 21.28], [2.553, 7.416, 20.792], [1.742, 8.543, 17.268], [0.809, 2.13, 22.752], [4.427, 3.492, 18.6], [7.782, 4.874, 17.299], [0.821, 10.375, 17.104], [2.56, 2.168, 20.798], [7.786, 3.516, 18.884], [9.631, 2.528, 18.717], [2.558, 3.422, 22.381], [0.876, 0.95, 19.079], [3.246, 9.119, 15.075], [2.615, 2.205, 18.654], [6.06, 4.888, 20.988], [6.059, 7.413, 20.794], [6.064, 2.227, 18.683], [0.718, 5.755, 15.742], [4.834, 0.609, 14.848], [4.428, 3.243, 15.315], [7.81, 0.755, 21.279], [0.808, 6.007, 21.276], [9.635, 1.314, 17.079], [5.923, 5.95, 17.142], [7.809, 2.129, 22.748], [0.81, 0.758, 21.279], [0.904, 3.503, 19.056], [7.811, 6.004, 21.277], [9.562, 7.413, 20.794], [6.058, 8.67, 22.376], [2.56, 10.141, 20.989], [7.796, 0.278, 15.469], [4.303, 1.063, 19.222], [6.344, 1.733, 15.398], [3.539, 7.347, 12.206], [2.295, 7.309, 15.467], [4.191, 10.148, 16.562], [3.285, 5.64, 14.379], [8.813, 8.187, 13.852], [1.918, 9.677, 12.434], [6.088, 4.368, 13.358], [0.307, 9.306, 13.515], [9.403, 1.204, 14.748], [7.915, 2.681, 14.315], [2.125, 6.183, 12.734], [9.599, 6.619, 14.971], [3.415, 10.579, 13.573], [9.022, 6.691, 16.914], [0.296, 10.244, 15.259], [2.638, 0.83, 17.085]]}, "run_times": ["melt and quench of 2 cells with the learned potential PET-MAD, 64 runs (163 atoms): 2,967 to 6,470 s each on 4 vCPUs (AMD EPYC, Intel Xeon).", "r²SCAN relaxation, 128 runs (163 atoms): 99 to 826 s each on 16 vCPUs (AMD EPYC, Intel Xeon).", "HSE06 single point, 4 runs (163 atoms): 669 to 952 s each on 16 vCPUs (Intel Xeon)."]}